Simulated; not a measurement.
{"formula": "Ho4IrIn", "space_group": "F-43m", "property": "orbital make-up of the electronic states", "method": {"name": "r²SCAN, with Löwdin's projections of the states", "program": "our DFT code", "known_error": "In our tests on 61 crystals, our DFT code and VASP agreed within 0.05 eV on a centre and 1 point on a share nine times in ten, but another choice of orbitals often changes a share by 10 to 60% of itself, and typically moves a centre by 0.1 eV, or by 0.3 for an early metal's d and 0.7 for a metal's p."}, "notes": ["Our DFT code projects the states on free atoms' orbitals, made orthogonal by Löwdin's method, and our own script averages over energy, so counts and shares are approximate.", "A shell's centre is the mean energy of the middle 80% of its filled states, over all its element's atoms, and its marks are the means around their 10% and 90% points. Its count includes its share of the bonds, so a formally empty shell has one too.", "Energies are from the Fermi level, and states are counted down to −12 eV, or −17 for Ho 5d, In 5s and In 5p. A shell may have gaps between its marks, so its centre is a mean and needn't be a level. Weight in a distant band can pull a mark far out, and the centre too.", "Densities of states are of both spins, and are converged to about 5%, except beside narrow peaks and in dips. Those at the Fermi level are averaged over about 0.1 eV, so beside a steep edge they take in its tail.", "The rest of the states lies in shells that aren't named, such as most elements' outer s, or in no orbital, as between the atoms. Most metals' empty p shells aren't projected on, so their neighbours' counts and shares take in part of that weight.", "The d shell of Ho is wide enough to take in part of the neighbours' states, so its weight in the filled states and at the Fermi level can be too high.", "These states are calculated without spin–orbit coupling, which would split In 5p and Ir 5d.", "The remaining notes are on the crystal's structure and ground state.", "Ho is calculated as trivalent, with its 4f electrons held in the core, so their moment and levels are left out. Its PAW file is pslibrary's, regenerated with an added f projector that was set by agreement with VASP.", "The ground state's values with spin–orbit coupling are our DFT code's without it, plus the changes that VASP finds in r²SCAN, since our DFT code can't add it with our PAW files that hold 4f electrons in the core."], "structure": {"cell": {"a": 13.529}, "sites": [["Ho", "16e", 0.0987, 0.0987, 0.0987], ["Ho", "24f", 0.3096, 0, 0], ["Ho", "24g", 0.5588, 0.25, 0.25], ["Ir", "16e", 0.891, 0.891, 0.891], ["In", "16e", 0.333, 0.333, 0.333]], "relaxed_in": "r²SCAN", "starting_structure": "a calculated one from the Materials Project"}, "values": {"filled_shells": {"Ho 5d": {"electrons_per_atom": 2.1, "centre_eV": -1.79, "lower_mark_eV": -4.0, "upper_mark_eV": -0.3}, "Ir 5d": {"electrons_per_atom": 8.1, "centre_eV": -2.86, "lower_mark_eV": -3.5, "upper_mark_eV": -1.9}, "In 5s": {"electrons_per_atom": 1.1, "centre_eV": -5.83, "lower_mark_eV": -7.8, "upper_mark_eV": -3.0}, "In 5p": {"electrons_per_atom": 2.4, "centre_eV": -2.19, "lower_mark_eV": -5.5, "upper_mark_eV": -0.4}}, "states_at_the_fermi_level_per_eV_per_atom": 0.59, "mean_states_per_eV_per_atom_in_ranges_from_the_fermi_level": {"−1.5 to 0 eV": 0.68, "−0.3 to 0 eV": 0.58, "0 to 0.3 eV": 0.62, "0 to 1.5 eV": 0.78}, "shares_at_the_fermi_level_percent": {"Ho 5d": 72, "In 5p": 9, "Ir 5d": 5, "the rest": 14}, "states_at_the_fermi_level_per_eV_per_atom_of_its_element": {"Ho 5d": 0.64, "Ir 5d": 0.18, "In 5s": 0.008, "In 5p": 0.31}}, "ground_state": {"method": "r²SCAN", "program": "our DFT code", "energy_above_hull_meV_per_atom": 2, "magnetic_order_without_4f_moments": "none"}, "notes_on_the_results": {"notes": ["Within 1.5 eV of the Fermi level the density of states, per eV and atom and averaged over about 0.1 eV, is highest (1.16) at +1.00 eV. It stays above half of that from +0.12 to +1.18 eV. Within 1.5 eV of the Fermi level it is lowest (0.26) at the lower end of that range."]}, "run_times": {"this_property": ["Our DFT code, r²SCAN single point with density of states (24 atoms, 5×5×5 k-mesh, 9×9×9 k-mesh for the density of states): 1.8 min on 16 vCPUs (Intel Xeon)."]}}